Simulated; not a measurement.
{"formula": "Mn2Pd4InSb", "space_group": "R-3m", "property": "magnetic ground state among collinear orders", "method": {"name": "r²SCAN", "program": "dft", "known_error": "On metals of V to Ni other than oxides and halides in our tests, it told rightly whether a magnet has a net moment or is an antiferromagnet in 82 of 96, made strong magnets' net moments 14% too large on average, and gave moments to 13 of 22 that have no magnetic order. Its competing phases and elements may have used any of our builds. Put on one zero, their energies agreed within 0.13 meV per atom in nine of ten, but about one magnetic run in fifty ended in another state."}, "notes": ["The moments are spins alone, and a site's is that within a sphere whose radius is about 0.4 of its atom's shortest bond.", "A label such as Pd1 counts that element's sites, in the structure's order.", "The values with spin–orbit coupling rest on a further run, with no atom moved and the spins started along c. All the others leave it out.", "Moments that are too large can reverse the polarisation's sign, as they do in iron.", "In our tests r²SCAN made most magnetic metals' net moments too large, a few by over half. A weak moment can be several times too large, and even a large one may not be real."], "caution": "Some of these results are doubtful; see the notes after them.", "structure": {"cell": {"a": 4.525, "c": 22.189}, "sites": [["Mn", "6c", 0, 0, 0.2524], ["Pd", "6c", 0, 0, 0.1257], ["Pd", "6c", 0, 0, 0.3759], ["In", "3a", 0, 0, 0], ["Sb", "3b", 0, 0, 0.5]], "relaxed_in": "r²SCAN", "starting_structure": "a calculated one from the Materials Project"}, "values": {"magnetic_order": "ferromagnetic", "kind_of_order_is_decided_in_this_method": true, "net_moment_μB_per_formula_unit": 8.9, "magnetisation_T": 0.79, "site_moments_μB": {"Mn": 4.22, "Pd1": 0.08, "Pd2": 0.11, "In": -0.03}, "spin_polarisation_at_fermi_level_percent": -18, "with_spin_orbit": {"sizes_of_spin_moments_μB": {"Mn": 4.22}, "net_spin_moment_μB_per_formula_unit": 8.94}, "without_it_on_the_same_k_points": {"sizes_of_spin_moments_μB": {"Mn": 4.22}, "net_spin_moment_μB_per_formula_unit": 8.95}, "list_of_orders": [{"order": "parallel spins", "energy_meV_per_magnetic_atom": 0}, {"order": "spins opposed in 1/3 of the Mn–Mn pairs at 4.44 Å and 2/3 at 4.62 Å", "energy_meV_per_magnetic_atom": 14.1}, {"order": "spins opposed in all of the Mn–Mn pairs at 4.44 Å and none at 4.62 Å", "energy_meV_per_magnetic_atom": 15.9}, {"order": "spins opposed in none of the Mn–Mn pairs at 4.44 Å and all at 4.62 Å", "energy_meV_per_magnetic_atom": 19.8}]}, "ground_state": {"method": "r²SCAN", "program": "dft", "energy_above_hull_meV_per_atom": 22}, "notes_on_the_results": {"notes": ["By their coarse meshes of k-points, the list's energies can be several meV off.", "The polarisation is averaged over about 0.1 eV, and is negative since it favours the minority spin.", "This is the lowest state found from eight collinear starts. The list's distances and energies, per Mn, are from rougher runs with fewer k-points, on the structure relaxed from parallel spins. With the two compared states relaxed and with the full k-points, the best other state of short period (spins opposed in all of the pairs at 4.44 Å and all at 4.62 Å) lies 25 meV per Mn higher. An order that turns over less often, as with two layers up and two down, or unevenly, as with one spin in four, lies closer to parallel spins, at +14.6 meV per Mn with the full k-points, but isn't counted as the best other state. At least one more order whose period is longer than the shortest in its direction lies closer too, and isn't counted either. The list leaves out further states, from +21 up."]}}